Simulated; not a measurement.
{"formula": "ZrTi2Bi", "space_group": "Cmcm", "property": "relaxed structure and formation energy", "method": {"name": "r²SCAN", "program": "dft", "known_error": "On compounds other than oxides and halides in our tests, it missed measured formation enthalpies by 0.06 eV per atom and volumes by 1.6% on average. Its competing phases and elements may have used any of our builds. Put on one zero, their energies agreed within 0.13 meV per atom in nine of ten, but about one magnetic run in fifty ended in another state."}, "notes": ["A learned potential took the relaxation's first steps, and DFT finished it. No distortion of lower symmetry was looked for, except any that an order of spins or orbitals brings, so the crystal may be unstable against one.", "The values with spin–orbit coupling rest on a further run, with no atom moved and the spins started along c. All the others leave it out. In our tests on four compounds of Pb, formation energies lay 0.12 eV per atom below measured enthalpies on average without the coupling, and 0.03 below with it.", "The hull is built from a list of measured and predicted phases of these elements, in the same method. Most of those were relaxed by a learned potential and then loosely by DFT, which in a few left the potential's cell as it was.", "In our tests the cohesive energies of 22 transition metals missed by 0.4 eV per atom on average, and a compound carries its elements' errors in proportion.", "Without spin–orbit coupling, which lowers free atoms of Tl, Pb, Bi and Po, the cohesive energy is too high.", "The states at the Fermi level are averaged over about 0.1 eV.", "A label such as Ti1 counts that element's sites, in the structure's order.", "The formation energy is relative to ω-Zr (lower in r²SCAN than its usual form), ω-Ti (lower in r²SCAN than its usual form) and rhombohedral Bi.", "Our list of phases has no other structure of this formula, so none was compared."], "caution": "Some of these results are doubtful; see the notes after them.", "structure": {"cell": {"a": 3.985, "b": 20.875, "c": 4.02}, "sites": [["Zr", "4c", 0, 0.2007, 0.25], ["Ti", "4c", 0, 0.5511, 0.25], ["Ti", "4c", 0, 0.9495, 0.25], ["Bi", "4c", 0, 0.3453, 0.25]], "relaxed_in": "r²SCAN", "before_relaxation": {"source": "a calculated one from the Alexandria database", "space_group": "Cmcm", "cell": {"a": 4.003, "b": 20.929, "c": 4.009}, "sites": [["Zr", "4c", 0, 0.2009, 0.25], ["Ti", "4c", 0, 0.5488, 0.25], ["Ti", "4c", 0, 0.9514, 0.25], ["Bi", "4c", 0, 0.3464, 0.25]]}}, "values": {"formation_energy_eV_per_atom": -0.319, "energy_above_hull_meV_per_atom": 0, "cohesive_energy_eV_per_atom": 4.65, "band_gap_eV": 0.0, "states_at_fermi_level_per_eV_per_atom": 0.5, "unenhanced_sommerfeld_coefficient_mJ_per_K2_per_mol_of_atoms": 1.18, "density_g_per_cm3": 7.86, "volume_Å3_per_atom": 20.9, "magnetic_order": "antiferromagnetic", "kind_of_order_is_decided_in_this_method": true, "net_moment_μB_per_formula_unit": 0.0, "formation_energy_with_spin_orbit_eV_per_atom": -0.295, "band_gap_with_spin_orbit_eV": 0.0, "states_at_fermi_level_with_spin_orbit_per_eV_per_atom": 0.51, "dimensions_of_bonding": 3, "is_polar": false, "nearest_neighbours_Å": {"Ti–Ti": 2.83, "Ti–Bi": 2.95, "Zr–Bi": 2.99}, "neighbours": {"Zr": "5 Bi (4 at 2.99 and 1 at 3.02 Å) and 4 Zr at 3.50 Å", "Ti1": "8 Ti (4 at 2.83, 2 at 2.91 and 2 at 2.93 Å) and 2 Bi at 2.95 Å", "Ti2": "8 Ti (4 at 2.83 and 4 at 2.91 Å) and 2 Bi at 2.95 Å", "Bi": "4 Ti at 2.95 Å and 5 Zr (4 at 2.99 and 1 at 3.02 Å)"}, "shortest_distances_of_other_pairs_Å": {"Zr–Ti": 3.7, "Bi–Bi": 3.99}, "lowest_mixture_of_other_formulas": [{"formula": "ZrTiBi", "space_group": "I4/mmm", "share_of_atoms": 0.75, "formation_energy_eV_per_atom": -0.361, "structure_is_by_analogy": true}, {"formula": "Ti", "share_of_atoms": 0.25}], "energy_above_that_mixture_meV_per_atom": -48}, "notes_on_the_results": {"notes": ["The relaxed crystal is itself among the listed phases, one from Alexandria.", "Only some starts reach its moments, and DFT often gives such a metal moments that the real one lacks, so this one's may not be real."]}, "run_times": {"relaxation_and_ground_state": ["The learned potential PET-MAD, first guess at the structure, which DFT may not use (8 atoms): 10 s on 4 vCPUs (Intel Xeon).", "r²SCAN single point, 3 runs (8 atoms): from 11 s (60 k-points, spin-polarised) to 77 s (560 k-points, spin-polarised) on 4 vCPUs (Intel Xeon), summing to 1.8 min.", "r²SCAN relaxation (8 atoms, 270 k-points, spin-polarised, 6 steps): 32 s on 4 vCPUs (AMD EPYC 9R45).", "r²SCAN single point, 13 runs (8 atoms): from 12 s (60 k-points, spin-polarised) to 42 s (256 k-points, spin-polarised, light settings) on 4 vCPUs (AMD EPYC), summing to 5.7 min.", "r²SCAN single point, 17 runs (spin-polarised): from 16 s (16 atoms, 128 k-points, light settings) to 66 s (16 atoms, 140 k-points, light settings) on 16 vCPUs (AMD EPYC), summing to 9.1 min.", "r²SCAN relaxation, 2 runs (spin-polarised, 6 steps): 20 s (8 atoms, 240 k-points) and 38 s (16 atoms, 128 k-points) on 16 vCPUs (AMD EPYC).", "r²SCAN single point with band energies (16 atoms, 264 k-points, bands at 156 k-points, spin-polarised): 53 s on 16 vCPUs (AMD EPYC).", "r²SCAN single point with density of states (16 atoms, 50 k-points, 400-point k-mesh for the density of states, spin-polarised): 27 s on 16 vCPUs (AMD EPYC).", "r²SCAN+SOC single point with density of states (16 atoms, 50 k-points, 400-point k-mesh for the density of states): 92 s on 16 vCPUs (AMD EPYC).", "Together these used 4.0 vCPU-hours."]}}